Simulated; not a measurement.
{"formula": "Cs2MoO4", "space_group": "Pnma", "property": "dielectric response", "method": {"name": "r²SCAN perturbation theory, at 0 K", "program": "dft", "known_error": "In our tests against measurements, in r²SCAN, electronic permittivities under 5, in transition metals' compounds, were typically 10% off (4 crystals), and static ones under 20 were 4% off (85, mostly measured at room temperature)."}, "notes": ["The indices and the reflectance, at normal incidence, hold well below the gap and above the vibrations, and the polarisability is by Clausius and Mossotti's relation. A single permittivity is a mean over directions, and the single index and the reflectance follow from the mean electronic permittivity. The principal indices are listed lowest first, and the birefringence is their spread.", "Tensors have x along a and y in the plane of a and b, and a Born tensor is that of the atom at its site's listed position, with a row for each direction of the field. An element's sites are numbered in the structure's order.", "The listed frequencies are harmonic, at Γ and transverse, with each degenerate set given once. Stability away from Γ wasn't calculated.", "The remaining notes are on the crystal's structure and ground state.", "In a wide-gap oxide of Ti, V, Nb, Ta, Mo or W, the gap in r²SCAN is typically 0 to 15% below the measured edge of absorption, by our tests."], "caution": "Some of these results are doubtful; see the notes after them.", "structure": {"cell": {"a": 8.543, "b": 6.539, "c": 11.626}, "sites": [["Cs", "4c", 0.0101, 0.25, 0.2058], ["Cs", "4c", 0.3299, 0.25, 0.9152], ["Mo", "4c", 0.2745, 0.25, 0.5785], ["O", "4c", 0.206, 0.25, 0.4344], ["O", "4c", 0.4811, 0.25, 0.5811], ["O", "8d", 0.2028, 0.0281, 0.6482]], "relaxed_in": "r²SCAN", "starting_structure": "a calculated one from the Materials Project"}, "values": {"static_permittivity": 7.33, "electronic_permittivity": 2.72, "ionic_permittivity": 4.6, "refractive_index": 1.65, "principal_refractive_indices": [1.642, 1.654, 1.655], "birefringence": 0.013, "reflectance_below_the_gap": 0.06, "electronic_polarisability_Å3_per_formula_unit": 14.1, "static_permittivity_tensor": [[6.12, 0, 0], [0, 8.28, 0], [0, 0, 7.59]], "electronic_permittivity_tensor": [[2.74, 0, 0], [0, 2.74, 0], [0, 0, 2.7]], "born_charges_e": [{"site": "Cs1", "mean": 1.43, "tensor": [[1.39, 0, 0], [0, 1.39, 0], [-0.02, 0, 1.5]]}, {"site": "Cs2", "mean": 1.34, "tensor": [[1.48, 0, -0.04], [0, 1.34, 0], [0.01, 0, 1.2]]}, {"site": "Mo", "mean": 3.31, "tensor": [[3.36, 0, -0.07], [0, 3.39, 0], [0.02, 0, 3.19]]}, {"site": "O1", "mean": -1.53, "tensor": [[-1.1, 0, -0.57], [0, -0.92, 0], [-0.52, 0, -2.56]]}, {"site": "O2", "mean": -1.48, "tensor": [[-2.88, 0, 0.03], [0, -0.75, 0], [-0.02, 0, -0.8]]}, {"site": "O3", "mean": -1.54, "tensor": [[-1.13, -0.51, 0.34], [-0.54, -2.23, 0.76], [0.26, 0.73, -1.26]]}], "infrared_active_frequencies_cm-1": [36, 46, 46, 54, 58, 62, 64, 76, 78, 84, 86, 86, 92, 94, 103, 106, 303, 306, 313, 317, 320, 321, 335, 338, 830, 830, 837, 848, 877, 906, 907], "permittivity_that_each_adds": [0.13, 0.49, 0.01, 0.37, 0.14, 0.04, 0.02, 0.64, 0.43, 0.01, 0.41, 0.08, 0.42, 0.55, 0.12, 0.25, 0.0, 0.0, 0.02, 0.04, 0.02, 0.01, 0.04, 0.0, 0.11, 0.12, 0.12, 0.0, 0.0, 0.0, 0.0], "other_optical_frequencies_cm-1": [20, 23, 33, 33, 39, 42, 46, 47, 47, 50, 52, 55, 56, 63, 68, 70, 73, 77, 78, 79, 84, 84, 89, 90, 93, 98, 102, 102, 107, 302, 303, 307, 309, 309, 315, 320, 323, 326, 328, 337, 344, 826, 830, 831, 832, 833, 846, 860, 906, 906], "highest_polar_longitudinal_frequency_cm-1": 908}, "ground_state": {"method": "r²SCAN", "program": "dft", "energy_above_hull_meV_per_atom": 0, "magnetic_order": "none"}, "notes_on_the_results": {"notes": ["Of the 4.60 that the ions add to the mean permittivity, 0.64 comes from the vibration at 76 cm⁻¹ (kinetic energy 64% O, 20% Cs and 15% Mo), 0.55 from that at 94 cm⁻¹ (41% Mo, 33% O and 26% Cs) and 0.49 from that at 46 cm⁻¹ (77% O and 18% Cs). The lowest vibration that adds 0.1 or more is at 36 cm⁻¹ (69% Cs, 18% Mo and 13% O), and adds 0.13. The polar vibrations' mean frequency, weighted by what each adds and taken over inverse squares, is 71 cm⁻¹.", "The lowest optical vibration's kinetic energy is 54% Cs, 33% O and 13% Mo, and the highest one's 99% O.", "The lowest vibration at Γ, at 20 cm⁻¹, is too near zero to tell whether the crystal would distort.", "The structure's symmetry forbids piezoelectricity."]}, "run_times": {"this_property": ["r²SCAN DFPT Γ-point phonons, permittivity and Born charges with their ground state (28 atoms, 18 k-points, further k-points of its own for the field's response): 98 s on 16 vCPUs (Intel Xeon)."]}}